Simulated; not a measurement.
{"formula": "NiFe2(PO4)2", "space_group": "P2_1/c", "property": "band gap and magnetic moments under pressure", "method": {"name": "r²SCAN+U (U = 2.4 eV on Ni and 2.5 eV on Fe), from cells of slightly less and more volume with the shape and atoms relaxed, at 0 K", "program": "dft", "known_error": "In our tests of r²SCAN on nine mostly stiff crystals without moments, the gap's dE/d ln V was on average 1.0 eV from the measured one and its dE/dP 7 meV per GPa, though a soft crystal's error per GPa can be many times that, and those tests say nothing of a magnet's slopes."}, "notes": ["The remaining notes are on the crystal's structure and ground state.", "In our tests on oxides, the gap in r²SCAN with a U missed measured ones by 0.5 eV on average, and was about as often too wide as too narrow.", "r²SCAN+U can choose the wrong magnetic order, or give one to a crystal that really has none."], "caution": "Some of these results are doubtful; see the notes after them.", "values": {"gap_slope_with_pressure_meV_per_GPa": -8.0, "gap_slope_with_log_volume_eV": 0.77, "least_direct_gap_slope_with_log_volume_eV": 0.68, "log_moment_slope_with_log_volume": 0.05, "hydrostatic_bulk_modulus_GPa": 96.9}, "structure": {"cell": {"a": 6.035, "b": 4.713, "c": 10.406, "beta": 90.81}, "sites": [["Ni", "2a", 0, 0, 0], ["Fe", "4e", 0.2637, 0.0241, 0.718], ["P", "4e", 0.2375, 0.5746, 0.9027], ["O", "4e", 0.0272, 0.7264, 0.8413], ["O", "4e", 0.2202, 0.2485, 0.399], ["O", "4e", 0.2442, 0.6949, 0.0402], ["O", "4e", 0.4289, 0.6829, 0.8204]], "relaxed_in": "r²SCAN+U (U = 2.4 eV on Ni and 2.5 eV on Fe)", "starting_structure": "a calculated one from the Materials Project"}, "ground_state": {"method": "r²SCAN+U", "program": "dft", "energy_above_hull_meV_per_atom": 0, "band_gap_eV": 2.77, "magnetic_order": "ferrimagnetic", "kind_of_order_is_decided_in_this_method": false}, "notes_on_the_results": {"notes": ["With 2% less and more volume (steps of 0.02 in ln V), and the shape and atoms relaxed, in the same magnetic order, the pressure changes by +2.00 and −1.88 GPa, which is a bulk modulus of 96.9 GPa. Each 1% of volume changes a by 0.32%, b by 0.27% and c by 0.40%, and the angles too.", "The r²SCAN+U gap changes by −16 meV when squeezed and by +15 meV when stretched, so dE/d ln V is 0.77 eV and dE/dP is −8.0 meV per GPa.", "The least direct gap changes by −12 meV when squeezed and by +15 meV when stretched, so its dE/d ln V is 0.68 eV and its dE/dP is −7.0 meV per GPa.", "The integral of the spin density's size, which is 0.75 μB per atom, changes by −0.10% when squeezed and by +0.10% when stretched, so d ln m/d ln V is 0.05. The net moment doesn't change.", "A slope of under 1 eV in the volume is within the method's error, so even its sign is unsure.", "The remaining notes are on the crystal's structure and ground state.", "The magnetic order is undecided, since the lowest states are too close to rank with confidence."]}, "run_times": {"this_property": ["r²SCAN+U relaxation in a fixed cell, 7 runs (26 atoms, 120 k-points, spin-polarised): from 96 s (2 steps) to 3.9 min (5 steps) on 16 vCPUs (AMD EPYC), summing to 17 min.", "r²SCAN+U single point with band energies, 3 runs (26 atoms, 120 k-points, spin-polarised): from 45 s (bands at 44 k-points) to 64 s (bands at 43 k-points) on 16 vCPUs (AMD EPYC), summing to 2.9 min.", "Together these used 5.4 vCPU-hours."]}}